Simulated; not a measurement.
{"material": "amorphous SiO₂/largely crystalline HfO₂ with an oxide layer of 75% Ra and 25% Ta", "family": "dipole layers between amorphous silica and largely crystalline hafnia", "design": {"dopant": "Ra", "codopant": "Ta", "share": 25}, "added_cations_1e14_per_cm2": {"Ra": 5.44, "Ta": 1.81}, "method": "Learned potentials made this structure. NEP89 quenched the two films, and PET-MAD relaxed them, and then, with every mass set to 25 u, melted the middle of the stack at 5000 K, held it at 3200 K for 4.5 ps, cooled it to 1400 K in 9 ps and then to 100 K, and relaxed it. r²SCAN at 500 eV (PAW, Γ point, dipole correction) then relaxed it for up to 12 steps, towards 0.12 eV/Å. Atoms tagged 0 stayed where the potentials put them, and those tagged 2 moved as one body. The undoped stacks' and crystalline oxides' values were calculated beforehand in the DFT code, with the same PAW files. A threshold shift is the vacuum step of a blank, which is the same stack with a layer of HfO₂, less this stack's.", "check_against_measurements": "This method missed its check: for six elements, differences between mean shifts were 0.32 V off, where 0.25 was allowed and predicting no change gives 0.44. That supports a large change's direction, and not its size. The other quantities are unchecked. No measured shift was compared for Ra.", "limits": "There is no silicon channel, gate metal or fixed charge, and the layer was put at the interface by hand. The potentials have no explicit long-range electrostatics. PET-MAD's energies favour large dipoles more than r²SCAN's do, so it probably exaggerates differences between layers. The slab's free faces can set its gap. The melt's height is fixed by an assumed volume for each oxide, which the added thickness mostly repeats.", "note": "This is one small glass. Its step scatters from glass to glass by 0.6 to 1.2 V, depending on the layer, so only the mean of many is a prediction. A state's shares are as the DFT code divides it among the atoms, and another division would give other shares.", "zero_of_the_shifts": "The blank only adds HfO₂ to HfO₂, which should shift nothing, yet its vacuum step lies 0.26 ± 0.05 V from that of the stack with no layer, for an unknown cause. So the zero of these shifts is unsure by about that much, and those from the blank were mostly more negative than the measured ones.", "threshold_shift_of_all_cells_V": {"mean": -0.951, "standard_error": 0.089, "cells": 128, "mean_from_the_stack_with_no_layer": -0.686}, "r2SCAN": {"vacuum_step_hafnia_less_silica_eV": 1.248, "slab_gap_eV": 2.111, "highest_filled_state_shares": {"Si": 0.0, "O": 0.93, "Hf": 0.04, "Ra": 0.03, "Ta": 0.0}, "lowest_empty_state_shares": {"Si": 0.35, "O": 0.64, "Hf": 0.0, "Ra": 0.01, "Ta": 0.0}, "threshold_shift_V": -2.496, "largest_force_left_eV_per_angstrom": 0.078, "dopants": {"Ra": {"effective_coordination_number": 5.95, "oxygen_bond_angstrom": 2.764, "share_of_its_oxygens_on_Si": 0.15, "share_of_its_oxygens_on_Hf": 0.81}, "Ta": {"effective_coordination_number": 4.45, "oxygen_bond_angstrom": 1.911, "share_of_its_oxygens_on_Si": 0.44, "share_of_its_oxygens_on_Hf": 0.33}}, "Si_O_Si_bridges": 45, "oxygens_on_one_Si": 6, "O_O_bonds": 0}, "structure_from_the_learned_potentials": {"cell_angstrom": [10.5, 10.5, 30.0], "elements": "Si O O O O O O Si O Si O O Si O Si Si O O O O O O O Si O Si Si Si O Si O O Si O Si O O O Si Si O O O O O O Si Si O O O O O O Si Si O O O O O Si Si O O O O Si O Si O Si Hf O O Hf O O Hf Hf Hf O O Hf O O Hf O O O O O O Hf Hf O O Hf O O O O O O O O Hf O O Hf O O Hf Hf O O Hf O O O O O O Hf O Hf O O O Hf O O O Hf Hf Hf Hf O O O O O Hf Hf O O O Ra Ra O Ta Ra O Ra O O O O O Ra Ra O Ta", "tags": "1110101010101110100110010101011000111110100101100001110011010011010000012111122211122211212122121112111211122212212212112221211112122121212122221111111111111111111", "positions_angstrom": [[8.436, 2.607, 11.334], [4.084, 9.645, 10.329], [2.64, 2.904, 13.509], [4.388, 4.452, 6.114], [2.509, 8.176, 11.754], [7.135, 4.186, 6.047], [3.054, 3.785, 11.086], [8.097, 5.47, 6.422], [7.9, 3.496, 10.06], [2.338, 1.19, 5.858], [5.971, 1.082, 9.821], [5.652, 2.505, 7.491], [5.464, 6.36, 9.141], [6.774, 6.161, 10.096], [1.019, 3.259, 13.467], [0.326, 8.301, 8.483], [8.256, 8.467, 15.624], [5.387, 7.601, 8.091], [7.51, 8.94, 7.025], [7.325, 1.52, 11.781], [1.123, 3.028, 9.548], [2.685, 3.723, 7.826], [7.8, 0.941, 7.615], [0.366, 0.964, 12.037], [9.202, 10.196, 5.469], [4.46, 0.738, 10.311], [0.176, 9.542, 5.801], [10.347, 6.609, 10.658], [9.549, 5.746, 5.721], [3.064, 2.398, 11.977], [0.085, 7.223, 12.138], [5.148, 8.707, 5.83], [6.307, 1.23, 8.263], [0.181, 9.492, 7.415], [3.137, 8.286, 10.212], [0.733, 4.004, 12.061], [9.917, 7.927, 9.748], [4.134, 6.919, 10.037], [7.973, 5.087, 9.561], [5.132, 10.328, 6.086], [0.257, 3.992, 14.673], [1.743, 5.409, 5.886], [5.978, 4.854, 8.328], [1.195, 5.734, 10.232], [0.517, 6.892, 7.693], [1.853, 1.388, 11.552], [1.514, 4.191, 10.635], [0.481, 6.482, 6.119], [0.49, 7.967, 5.333], [2.345, 2.781, 5.4], [3.814, 0.568, 5.54], [6.03, 10.322, 13.532], [1.886, 8.493, 9.195], [9.74, 1.623, 11.079], [2.765, 4.144, 6.256], [6.256, 7.944, 6.761], [9.152, 5.576, 10.57], [8.608, 0.166, 13.685], [8.501, 5.274, 7.998], [4.376, 1.482, 11.802], [6.557, 0.323, 5.423], [7.849, 10.387, 6.354], [7.159, 0.861, 13.23], [0.407, 9.86, 12.166], [1.267, 0.123, 5.228], [3.438, 1.623, 9.425], [5.297, 0.058, 7.712], [2.272, 2.344, 8.571], [1.971, 1.234, 7.442], [5.749, 4.013, 6.937], [7.004, 6.656, 6.142], [1.091, 8.435, 12.591], [10.026, 2.215, 24.336], [4.698, 0.547, 20.382], [7.985, 6.906, 17.828], [1.212, 5.707, 20.48], [1.682, 7.49, 21.17], [3.628, 3.963, 24.763], [2.185, 7.462, 23.241], [4.776, 5.712, 24.329], [5.59, 5.752, 20.741], [7.266, 7.199, 21.085], [2.537, 8.857, 19.213], [10.024, 5.714, 24.345], [6.026, 5.713, 22.744], [6.068, 0.462, 24.71], [3.914, 4.007, 18.605], [1.736, 3.935, 21.15], [8.876, 7.465, 24.772], [2.486, 7.77, 16.724], [8.879, 0.471, 24.771], [2.291, 0.429, 21.138], [8.877, 3.962, 24.766], [4.775, 9.209, 24.335], [0.947, 9.428, 20.598], [0.775, 9.207, 22.76], [9.918, 5.83, 19.658], [5.659, 2.377, 20.718], [10.003, 8.72, 19.386], [0.819, 3.965, 24.709], [4.968, 9.306, 18.45], [4.696, 7.558, 20.444], [10.188, 0.511, 21.071], [3.303, 9.211, 22.947], [3.457, 9.959, 14.55], [3.531, 3.613, 16.768], [3.833, 7.5, 18.329], [8.555, 2.215, 22.947], [0.819, 0.464, 24.709], [7.441, 7.464, 23.238], [9.115, 1.848, 15.893], [3.628, 7.462, 24.762], [10.026, 9.213, 24.346], [8.646, 7.381, 19.637], [8.554, 9.216, 22.96], [3.3, 5.712, 22.946], [0.985, 2.055, 20.552], [0.782, 2.213, 22.754], [4.473, 4.053, 20.782], [10.252, 2.892, 19.206], [0.774, 5.717, 22.758], [3.306, 2.211, 22.953], [6.069, 3.969, 24.71], [3.157, 0.265, 19.036], [3.628, 0.46, 24.766], [5.802, 9.364, 20.537], [1.089, 0.49, 18.985], [7.063, 3.985, 20.925], [2.936, 0.415, 17.008], [7.442, 0.465, 23.243], [2.583, 5.724, 18.927], [8.553, 5.715, 22.956], [6.068, 7.459, 24.705], [6.762, 8.508, 17.257], [7.439, 3.965, 23.238], [2.132, 9.472, 15.823], [4.774, 2.212, 24.342], [7.062, 0.545, 21.089], [6.028, 2.219, 22.759], [7.3, 8.982, 19.202], [0.818, 7.464, 24.719], [6.029, 9.208, 22.752], [2.19, 3.962, 23.237], [2.191, 0.461, 23.239], [1.266, 8.296, 14.174], [0.265, 1.781, 13.486], [5.278, 5.662, 18.711], [4.891, 1.576, 15.686], [4.889, 8.097, 13.76], [2.786, 2.385, 19.214], [8.742, 3.2, 14.577], [1.149, 2.446, 17.011], [5.215, 7.568, 16.576], [8.74, 0.705, 19.113], [0.085, 10.005, 16.073], [5.663, 2.73, 18.706], [7.287, 10.5, 16.691], [8.241, 4.615, 15.537], [7.084, 2.183, 14.247], [10.405, 6.744, 16.036], [7.899, 4.167, 18.273], [8.694, 3.532, 12.658], [8.81, 10.282, 15.528]]}, "structure_after_r2SCAN": {"cell_angstrom": [10.5, 10.5, 30.0], "elements": "Si O O O O O O Si O Si O O Si O Si Si O O O O O O O Si O Si Si Si O Si O O Si O Si O O O Si Si O O O O O O Si Si O O O O O O Si Si O O O O O Si Si O O O O Si O Si O Si Hf O O Hf O O Hf Hf Hf O O Hf O O Hf O O O O O O Hf Hf O O Hf O O O O O O O O Hf O O Hf O O Hf Hf O O Hf O O O O O O Hf O Hf O O O Hf O O O Hf Hf Hf Hf O O O O O Hf Hf O O O Ra Ra O Ta Ra O Ra O O O O O Ra Ra O Ta", "tags": "1110101010101110100110010101011000111110100101100001110011010011010000012111122211122211212122121112111211122212212212112221211112122121212122221111111111111111111", "positions_angstrom": [[8.352, 2.592, 11.387], [4.054, 9.653, 10.306], [2.528, 2.879, 13.501], [4.388, 4.452, 6.114], [2.464, 8.186, 11.77], [7.135, 4.186, 6.047], [2.981, 3.747, 11.08], [8.097, 5.47, 6.422], [7.856, 3.484, 10.068], [2.338, 1.19, 5.858], [5.95, 1.072, 9.809], [5.652, 2.505, 7.491], [5.438, 6.374, 9.162], [6.76, 6.157, 10.081], [0.894, 3.214, 13.471], [0.326, 8.301, 8.483], [7.935, 8.476, 15.57], [5.387, 7.601, 8.091], [7.51, 8.94, 7.025], [7.202, 1.546, 11.818], [1.091, 3.011, 9.506], [2.685, 3.723, 7.826], [7.8, 0.941, 7.615], [0.282, 0.925, 12.017], [9.202, 10.196, 5.469], [4.435, 0.742, 10.324], [0.176, 9.542, 5.801], [10.323, 6.593, 10.651], [9.549, 5.746, 5.721], [2.963, 2.362, 11.99], [0.059, 7.201, 12.115], [5.148, 8.707, 5.83], [6.307, 1.23, 8.263], [0.181, 9.492, 7.415], [3.102, 8.3, 10.252], [0.647, 3.962, 12.044], [9.892, 7.905, 9.715], [4.104, 6.927, 10.022], [7.948, 5.064, 9.568], [5.132, 10.328, 6.086], [0.135, 3.941, 14.675], [1.743, 5.409, 5.886], [5.978, 4.854, 8.328], [1.151, 5.697, 10.206], [0.517, 6.892, 7.693], [1.772, 1.353, 11.506], [1.447, 4.156, 10.64], [0.481, 6.482, 6.119], [0.49, 7.967, 5.333], [2.345, 2.781, 5.4], [3.814, 0.568, 5.54], [5.852, 10.375, 13.552], [1.871, 8.497, 9.191], [9.639, 1.594, 11.072], [2.765, 4.144, 6.256], [6.256, 7.944, 6.761], [9.12, 5.57, 10.561], [8.436, 0.211, 13.735], [8.501, 5.274, 7.998], [4.298, 1.488, 11.786], [6.557, 0.323, 5.423], [7.849, 10.387, 6.354], [6.989, 0.909, 13.286], [0.323, 9.821, 12.111], [1.267, 0.123, 5.228], [3.448, 1.62, 9.385], [5.297, 0.058, 7.712], [2.272, 2.344, 8.571], [1.971, 1.234, 7.442], [5.749, 4.013, 6.937], [7.004, 6.656, 6.142], [1.032, 8.425, 12.616], [9.882, 2.263, 24.477], [4.546, 0.607, 20.493], [7.904, 7.021, 17.893], [1.06, 5.749, 20.62], [1.523, 7.525, 21.309], [3.485, 4.011, 24.904], [2.042, 7.51, 23.382], [4.633, 5.76, 24.47], [5.446, 5.786, 20.885], [7.146, 7.22, 21.212], [2.381, 8.906, 19.367], [9.881, 5.762, 24.485], [5.882, 5.761, 22.885], [5.924, 0.509, 24.851], [3.822, 4.026, 18.724], [1.604, 3.988, 21.298], [8.733, 7.513, 24.912], [2.297, 7.776, 16.879], [8.736, 0.519, 24.912], [2.156, 0.477, 21.269], [8.734, 4.011, 24.907], [4.631, 9.257, 24.475], [0.794, 9.486, 20.752], [0.632, 9.255, 22.9], [9.776, 5.908, 19.774], [5.55, 2.406, 20.852], [9.83, 8.805, 19.576], [0.676, 4.013, 24.85], [4.796, 9.36, 18.575], [4.563, 7.605, 20.585], [10.056, 0.584, 21.222], [3.16, 9.259, 23.088], [3.327, 9.878, 14.708], [3.414, 3.659, 16.882], [3.644, 7.529, 18.496], [8.412, 2.263, 23.088], [0.676, 0.512, 24.85], [7.298, 7.512, 23.378], [8.987, 1.855, 15.933], [3.484, 7.51, 24.902], [9.883, 9.261, 24.487], [8.501, 7.456, 19.75], [8.411, 9.264, 23.101], [3.156, 5.76, 23.086], [0.835, 2.113, 20.688], [0.639, 2.261, 22.894], [4.349, 4.071, 20.914], [10.12, 2.988, 19.365], [0.63, 5.765, 22.898], [3.163, 2.259, 23.093], [5.925, 4.017, 24.85], [2.993, 0.318, 19.147], [3.485, 0.508, 24.906], [5.65, 9.435, 20.676], [0.936, 0.542, 19.123], [6.928, 4.037, 21.08], [2.695, 0.403, 17.107], [7.299, 0.513, 23.384], [2.49, 5.76, 19.117], [8.41, 5.763, 23.097], [5.924, 7.507, 24.846], [6.577, 8.555, 17.407], [7.296, 4.013, 23.378], [1.949, 9.439, 15.945], [4.631, 2.26, 24.482], [6.908, 0.59, 21.223], [5.885, 2.267, 22.9], [7.124, 9.027, 19.33], [0.675, 7.512, 24.86], [5.885, 9.256, 22.893], [2.047, 4.01, 23.377], [2.048, 0.509, 23.379], [1.137, 8.291, 14.191], [0.195, 1.717, 13.461], [5.175, 5.697, 18.854], [4.712, 1.543, 15.83], [4.832, 8.051, 14.03], [2.65, 2.433, 19.316], [8.6, 3.192, 14.648], [0.994, 2.484, 17.145], [5.042, 7.607, 16.731], [8.614, 0.748, 19.194], [-0.163, 9.878, 16.142], [5.549, 2.76, 18.83], [7.147, 10.518, 16.799], [8.116, 4.625, 15.59], [6.908, 2.245, 14.282], [10.051, 6.759, 16.041], [7.807, 4.256, 18.462], [8.624, 3.516, 12.691], [8.6, 10.25, 15.576]]}, "run_times": ["melt and quench of 2 cells with the learned potential PET-MAD, 64 runs (163 atoms): 2,093 to 5,482 s each on 4 vCPUs (AMD EPYC, Intel Xeon).", "r²SCAN relaxation, 128 runs (163 atoms): 359 to 2,235 s each on 16 vCPUs (AMD EPYC, Intel Xeon).", "HSE06 single point, 4 runs (163 atoms): 521 to 1,198 s each on 16 vCPUs (AMD EPYC, Intel Xeon)."]}